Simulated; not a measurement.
{"formula": "Cs6OS2", "space_group": "P2_1/c", "property": "refractive index and optical absorption", "method": {"name": "r²SCAN+rVV10 by independent particles, moved to HSE06's gap, without excitons, local fields, phonons or spin–orbit coupling", "program": "dft", "known_error": "In our tests on 54 crystals with direct gaps over 1.2 eV, it missed the refractive index measured below the gap by 3% on average, while Abbe numbers were about a quarter too high, and absorption near the edge was often only half the measured."}, "notes": ["The onsets share the error of HSE06's gap. In our tests on 150 semiconductors to which it gave 1 to 4 eV, HSE06 missed the measured gap by 0.3 eV on average, and was up to about 1 eV too narrow in ionic ones.", "The remaining notes are on the crystal's structure and ground state.", "The gap in r²SCAN+rVV10 is typically 20 to 30% too narrow, by our tests."], "caution": "The crystal's structure or ground state is in some doubt; see the notes after the results.", "structure": {"cell": {"a": 7.678, "b": 7.801, "c": 13.308, "beta": 125.03}, "sites": [["Cs", "4e", 0.1837, 0.0077, 0.2471], ["Cs", "4e", 0.2348, 0.7103, 0.032], ["Cs", "4e", 0.3256, 0.2031, 0.0364], ["O", "2a", 0, 0, 0], ["S", "4e", 0.2611, 0.0468, 0.7505]], "relaxed_in": "r²SCAN+rVV10", "starting_structure": "a calculated one from the Alexandria database"}, "values": {"refractive_index_at_long_wavelengths": 2.0, "electronic_permittivity": 4.0, "refractive_index_at_589_nm": 2.11, "refractive_index_at_589_nm_by_polarisation": {"at 10° from a": 2.1, "along b": 2.11, "at 45° from c": 2.12}, "birefringence_at_long_wavelengths": 0.013, "birefringence_at_589_nm": 0.02, "abbe_number": 12, "onset_of_direct_absorption_at_1_per_μm_eV": 3.41, "onset_above_band_gap_eV": 0.48, "onset_of_direct_absorption_at_10_per_μm_eV": 3.62, "direct_absorption_at_589_nm_per_μm": 0, "efficiency_of_an_ideal_solar_cell_0.5_μm_thick_by_direct_absorption_percent": 2.4}, "ground_state": {"method": "r²SCAN+rVV10", "program": "dft", "energy_above_hull_meV_per_atom": 6, "magnetic_order": "none"}, "notes_on_the_results": {"notes": ["Every transition is moved up by 0.47 eV, which makes the least direct gap 2.94 eV, as in HSE06. That is also its band gap, to within 0.02 eV.", "The transition across r²SCAN+rVV10's least direct gap, at Γ, is forbidden or nearly so: its Kane energy 2|p|²/m is under 0.01 eV. The first transition at that point whose mean Kane energy is 1 eV or more lies 0.54 eV higher.", "Direct absorption that is under 1 per μm, but can still matter in a thick piece, begins at the least direct gap of 2.94 eV.", "Some polarisation reaches 1 per μm at 3.36 eV, and at 3.47 eV all of them do, a spread of 0.12 eV. The first polarisation lies at 60° from c and the last at 21° from a, 86° apart.", "Up to 10 eV, the mean ε₂, smoothed by 0.1 eV, has peaks of 3.6 at 3.9 eV and 5.9 at 4.9 eV.", "Sunlight (AM1.5G) offers 2.3 mA/cm² above the band gap of 2.93 eV, of which a film 500 nm thick on a mirror, with no reflection at its front, absorbs 1.0. With only the radiative loss of a perfect absorber with that gap, a film's efficiency would be 2.4%.", "The remaining notes are on the crystal's structure and ground state.", "The crystal's relaxation moved far from the starting structure."]}, "run_times": {"this_property": ["HSE06 single point with band energies (18 atoms, 18 k-points, bands at 8 k-points): 24 s on 32 vCPUs (Intel Xeon).", "r²SCAN+rVV10 single point with independent-particle optics (18 atoms, 36 k-points, 183 bands, k·p interpolation between the k-points): 19 s on 16 vCPUs (AMD EPYC).", "r²SCAN+rVV10 single point with independent-particle optics (18 atoms, 36 k-points, 1 k-point for the optics, 37 empty bands): 24 s on 16 vCPUs (Intel Xeon).", "Together these used 24 vCPU-minutes."]}}